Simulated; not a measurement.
{"material": "amorphous Nb₅₈Ti₃₂Zr₁₀ oxide", "family": "optical oxide films and glasses", "design": {"base": "Nb", "second": "Zr", "second_percent": 10, "third": "Ti", "third_percent": 32, "fourth": null, "fourth_percent": 0}, "nominal_atomic_percent": {"Nb": 17.63, "O": 69.6, "Ti": 9.73, "Zr": 3.04}, "method": "The learned potential PET-MAD-S 1.6 cooled 6 melts of about 102 atoms (starting temperature 3200 to 3800 K) at 70 to 83 K/ps, with its pressure corrected to DFT's, to 45% of their starting temperature, and then to 300 K in a few ps. r²SCAN+rVV10 then relaxed each glass's atoms and volume at 0 K. Springs kept the hot anions from pairing. So fast a quench leaves more disorder than a real glass has, and the composition may really crystallise or unmix. VASP then calculated the cells in r²SCAN+rVV10 at one k-point, without spin. A cell counts as relaxed if no force is over 0.15 eV/Å. A learned potential proposes how the ions follow a strain or a field, and directions in which it slides are pinned. That can leave one cell's modulus a fifth too high. The moduli are Voigt's averages, an upper bound. Neighbours are counted within 1.32 times the cation's usual distance to its three nearest anions, and their means are over the cations. The mean bond length averages each kind of bond's median. The formation energy is from the elements' crystals and molecules, whose runs had their own cutoff and k-meshes, with no correction. The electrons' responses are plain r²SCAN's. The spectrum is of independent electrons on a finer mesh, with the empty bands raised by HSE06's shift. Tauc's line is fitted where α is 30,000 to 200,000 per cm, and no gap is given where it ends well below the cells' lowest transitions. The index is at 633 nm, from ε∞ in a finite field, with that spectrum's dispersion.", "check_against_measurements": {"summary": "Against measurements on dense films and bulk glasses of oxides and oxynitrides, this method's mean error, and its root-mean-square error in a change, were: density 1% low and 5% (45 cases); Young's modulus 18% low and 21% (29 cases); index 1% high and 3% (34 cases); dielectric constant κ 3% low and 37% (76 cases); Tauc gap 13% low and 23% (31 cases, and 1 with no value). Over amorphous materials of all sorts, they were 1% high and 2% for 50 bond lengths, and 1% high and 13% for 53 coordination numbers. No formation energy or thermal conductivity was compared.", "properties": {"density": {"bar": "met", "least_change_taken_as_resolved": "12%"}, "Young's modulus": {"bar": "missed, with an error in a change of 21% (23% among films), against a bar of 11% and 64% for predicting no change", "least_change_taken_as_resolved": "26%"}, "refractive index": {"bar": "missed, with an error in a change of 4.1% among films, against a bar of 3.5% and 19% for predicting no change", "least_change_taken_as_resolved": "7%"}, "dielectric constant κ": {"bar": "missed, with an error in a change of 37% (45% among films), against a bar of 15% and 90% for predicting no change", "least_change_taken_as_resolved": "57%"}, "Tauc gap": {"bar": "missed, with an error in a change of 23%, against a bar of 9% and 39% for predicting no change", "least_change_taken_as_resolved": "26%"}, "mean bond length": {"bar": "missed, with an error in a change of 2.7% among films, against a bar of 2% and 22% for predicting no change", "least_change_taken_as_resolved": "4%"}, "mean coordination number": {"bar": "missed, with an error in a change of 13% (15% among films), against a bar of 10% and 69% for predicting no change", "least_change_taken_as_resolved": "17%"}}}, "density_g_per_cm3": {"mean": 4.44, "standard_error": 0.074, "cells": 6}, "youngs_modulus_gpa": {"mean": 95.748, "standard_error": 2.352, "cells": 6}, "refractive_index": {"mean": 2.281, "standard_error": 0.026, "cells": 4}, "static_dielectric_constant": {"mean": 25.342, "standard_error": 1.519, "cells": 4}, "tauc_gap_ev": {"mean": 4.117, "standard_error": 0.02, "cells": 4}, "mean_coordination": {"mean": 5.71, "standard_error": 0.046, "cells": 6}, "mean_bond_length_angstrom": {"mean": 1.979, "standard_error": 0.006, "cells": 6}, "formation_energy_ev_per_atom": {"mean": -3.05, "standard_error": 0.005, "cells": 6}, "reuss_lower_bound_on_youngs_modulus_gpa": 87.452, "neighbours": {"Nb": {"O": {"number": 5.694, "median_distance_angstrom": 1.972}}, "O": {"Nb": {"number": 1.444, "median_distance_angstrom": 1.972}, "Ti": {"number": 0.761, "median_distance_angstrom": 1.928}, "Zr": {"number": 0.289, "median_distance_angstrom": 2.145}}, "Ti": {"O": {"number": 5.4, "median_distance_angstrom": 1.928}}, "Zr": {"O": {"number": 6.833, "median_distance_angstrom": 2.145}}}, "spectrum": {"note": "Near and below the gap it includes the defect states that so fast a quench leaves.", "photon_energy_ev": [3.1, 3.6, 4.1, 4.6, 5.1, 5.6, 6.1, 6.6, 7.1], "epsilon_2": [0.0, 0.0, 0.009, 1.087, 3.702, 5.869, 6.614, 6.358, 5.889]}, "notes_on_the_results": {"remarks": ["HSE06's highest filled and lowest empty levels at Γ, which may be a defect's, lie 4.19, 4.14, 4.26, 4.17 eV apart in the cells. It puts the six levels on each side of the gap 1.11 eV further apart, on average, than r²SCAN does.", "Tauc's line is fitted to the cells' mean r²SCAN spectrum of independent electrons, raised by that much, where α is 30,000 to 200,000 cm⁻¹. α first reaches 10,000 cm⁻¹ at 4.30 eV and 100,000 cm⁻¹ at 4.65 eV.", "The cells' own indices are 2.219, 2.300, 2.342, 2.262, and those cells' mean density is 4.470 g/cm³."]}, "run_times": ["melt and quench on the learned potential PET-MAD-S 1.6 (with VASP's single points, to correct its pressure), 6 runs (102 atoms): 7,778 to 8,838 s each on 4 vCPUs (AMD EPYC).", "r²SCAN+rVV10 relaxation in VASP, 6 runs (102 atoms): 632 to 2,081 s each on 16 vCPUs (AMD EPYC).", "r²SCAN response to a field in VASP, 4 runs (102 atoms): 1,855 to 3,014 s each on 16 vCPUs (AMD EPYC, Intel Xeon).", "r²SCAN+rVV10 force constants in VASP, 4 runs (102 atoms): 628 to 1,128 s each on 16 vCPUs (AMD EPYC, Intel Xeon).", "r²SCAN+rVV10 elastic constants in VASP, 6 runs (102 atoms): 1,216 to 1,937 s each on 16 vCPUs (AMD EPYC, Intel Xeon).", "HSE06 levels in VASP, 4 runs (102 atoms): 325 to 398 s each on 16 vCPUs (AMD EPYC).", "r²SCAN optical spectrum in VASP, 4 runs (102 atoms): 953 to 1,189 s each on 16 vCPUs (AMD EPYC, Intel Xeon).", "r²SCAN response to a field in VASP (again, by damped steps, as the Born charges had missed their sum rule) (102 atoms): 5,232 s on 16 vCPUs (Intel Xeon)."]}